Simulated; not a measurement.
{"formula": "AcGaO3", "space_group": "Pm-3m", "property": "orbital make-up of the electronic states", "method": {"name": "r²SCAN, with Löwdin's projections of the states", "program": "our DFT code", "known_error": "In our tests on 61 crystals, our DFT code and VASP agreed within 0.05 eV on a centre and 1 point on a share nine times in ten, but another choice of orbitals often changes a share by 10 to 60% of itself, and typically moves a centre by 0.1 eV, or by 0.3 for an early metal's d and 0.7 for a metal's p."}, "notes": ["Our DFT code projects the states on free atoms' orbitals, made orthogonal by Löwdin's method, and our own script averages over energy, so counts and shares are approximate.", "A shell's centre is the mean energy of the middle 80% of its filled states, over all its element's atoms, and its marks are the means around their 10% and 90% points. Its count includes its share of the bonds, so a formally empty shell has one too.", "What a shell has below the lowest energy that is counted, as in the 2s bands of N, O and F, is left out, so its count can be short.", "Energies are from the valence-band top, and states are counted down to −12 eV, or −17 for Ga 4s. A shell may have gaps between its marks, so its centre is a mean and needn't be a level. Weight in a distant band can pull a mark far out, and the centre too.", "The shares of the highest filled and the lowest empty state are means over any states that are degenerate with them. Those within 0.3 eV can differ, since a flatter band nearby can outweigh that state.", "The rest of the states lies in shells that aren't named, such as most elements' outer s, or in no orbital, as between the atoms. Most metals' empty p shells aren't projected on, so their neighbours' counts and shares take in part of that weight.", "The d shell of Ac is wide enough to take in part of the neighbours' states, so its weight in the filled states can be too high.", "The f shell of Ac is empty in the free atom, so its count is mixed in from other states, and its weight in the filled states depends much on the projection.", "The values leave out spin–orbit coupling.", "The remaining notes are on the crystal's structure and ground state.", "The gap in r²SCAN is typically 20 to 30% too narrow, by our tests."], "structure": {"cell": {"a": 3.944}, "sites": [["Ga", "1a", 0, 0, 0], ["Ac", "1b", 0.5, 0.5, 0.5], ["O", "3d", 0.5, 0, 0]], "relaxed_in": "r²SCAN", "starting_structure": "a calculated one from the Materials Project"}, "values": {"filled_shells": {"Ga 4s": {"electrons_per_atom": 0.4, "centre_eV": -5.72, "lower_mark_eV": -7.6, "upper_mark_eV": -2.5}, "Ga 4p": {"electrons_per_atom": 0.7, "centre_eV": -3.48, "lower_mark_eV": -5.5, "upper_mark_eV": -1.4}, "Ac 6d": {"electrons_per_atom": 1.0, "centre_eV": -2.19, "lower_mark_eV": -4.4, "upper_mark_eV": -0.9}, "Ac 5f": {"electrons_per_atom": 0.4, "centre_eV": -1.98, "lower_mark_eV": -5.8, "upper_mark_eV": -0.5}, "O 2p": {"electrons_per_atom": 4.8, "centre_eV": -1.73, "lower_mark_eV": -4.5, "upper_mark_eV": -0.3}}, "shares_within_0.3_eV_of_the_valence_band_top_percent": {"O 2p": 94, "Ac 5f": 1, "Ac 6d": 1, "the rest": 3}, "shares_within_0.3_eV_of_the_conduction_band_bottom_percent": {"Ga 4s": 64, "O 2p": 3, "Ga 4p": 1, "the rest": 32}, "shares_of_the_highest_filled_state_percent": {"O 2p": 96, "the rest": 4}, "shares_of_the_lowest_empty_state_percent": {"Ga 4s": 66, "the rest": 34}}, "ground_state": {"method": "r²SCAN", "program": "our DFT code", "energy_above_hull_meV_per_atom": 0, "magnetic_order": "none"}, "run_times": {"this_property": ["Our DFT code, r²SCAN single point with density of states (5 atoms, 7×7×7 k-mesh, 14×14×14 k-mesh for the density of states): 15 s on 4 vCPUs (Intel Xeon)."]}}